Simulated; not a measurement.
{"formula": "Ca2Mg5Si8O22F2", "space_group": "C2/m", "property": "dielectric response", "method": {"name": "r²SCAN perturbation theory, at 0 K", "program": "dft", "known_error": "In our tests against measurements, in r²SCAN, electronic permittivities of main-group and closed-shell compounds were typically 4% too high (65 crystals), and static ones under 20 were 4% off (85, mostly measured at room temperature)."}, "notes": ["The indices and the reflectance, at normal incidence, hold well below the gap and above the vibrations, and the polarisability is by Clausius and Mossotti's relation. A single permittivity is a mean over directions, and the single index and the reflectance follow from the mean electronic permittivity. The principal indices are listed lowest first, and the birefringence is their spread.", "Tensors have x along a and y in the plane of a and b, and a Born tensor is that of the atom at its site's listed position, with a row for each direction of the field. An element's sites are numbered in the structure's order.", "The listed frequencies are harmonic, at Γ and transverse, with each degenerate set given once. Stability away from Γ wasn't calculated.", "The remaining notes are on the crystal's structure and ground state.", "The gap in r²SCAN is typically 20 to 30% too narrow, by our tests."], "values": {"static_permittivity": 6.32, "electronic_permittivity": 2.57, "ionic_permittivity": 3.75, "refractive_index": 1.6, "principal_refractive_indices": [1.591, 1.599, 1.617], "birefringence": 0.025, "reflectance_below_the_gap": 0.054, "electronic_polarisability_Å3_per_formula_unit": 36.9, "static_permittivity_tensor": [[6.16, 0, 0.5], [0, 5.93, 0], [0.5, 0, 6.86]], "electronic_permittivity_tensor": [[2.57, 0, -0.04], [0, 2.56, 0], [-0.04, 0, 2.58]], "born_charges_e": [{"site": "Ca", "mean": 2.37, "tensor": [[2.66, 0, -0.14], [0, 2.14, 0], [-0.11, 0, 2.31]]}, {"site": "Mg1", "mean": 2.04, "tensor": [[1.84, 0, 0.21], [0, 2.23, 0], [0.08, 0, 2.06]]}, {"site": "Mg2", "mean": 2.04, "tensor": [[2.02, 0, -0.13], [0, 2.1, 0], [-0.09, 0, 2.01]]}, {"site": "Mg3", "mean": 2.07, "tensor": [[2.15, 0, 0.02], [0, 2.04, 0], [0.04, 0, 2.03]]}, {"site": "Si1", "mean": 3.11, "tensor": [[3.08, 0.37, -0.25], [-0.01, 2.72, -0.05], [-0.23, 0.09, 3.53]]}, {"site": "Si2", "mean": 3.26, "tensor": [[2.85, 0.21, -0.03], [0.02, 3.76, 0.15], [-0.08, -0.05, 3.16]]}, {"site": "O1", "mean": -1.72, "tensor": [[-1.15, 0, -0.05], [0, -3.05, 0], [-0.03, 0, -0.98]]}, {"site": "O2", "mean": -1.69, "tensor": [[-1.97, -0.01, -0.15], [-0.01, -1.62, -0.03], [-0.13, 0, -1.5]]}, {"site": "O3", "mean": -1.73, "tensor": [[-2.15, -0.06, -0.15], [0.04, -1.45, 0.01], [-0.14, -0.02, -1.61]]}, {"site": "O4", "mean": -1.74, "tensor": [[-1.82, -0.39, 0.16], [-0.33, -1.8, -0.08], [0.15, -0.16, -1.59]]}, {"site": "O5", "mean": -1.76, "tensor": [[-1.38, -0.39, 0.23], [-0.3, -1.54, 0.58], [0.2, 0.63, -2.37]]}, {"site": "O6", "mean": -1.76, "tensor": [[-1.44, -0.04, 0.23], [0.04, -1.6, -0.72], [0.25, -0.73, -2.24]]}, {"site": "F", "mean": -1.13, "tensor": [[-0.95, 0, 0.11], [0, -1.29, 0], [0.09, 0, -1.16]]}], "infrared_active_frequencies_cm-1": [122, 136, 154, 169, 177, 185, 214, 221, 225, 231, 240, 248, 259, 274, 284, 300, 304, 320, 335, 341, 347, 358, 358, 366, 386, 388, 396, 403, 407, 416, 431, 440, 460, 466, 478, 502, 507, 509, 516, 536, 538, 658, 671, 735, 748, 757, 909, 917, 959, 961, 970, 988, 1033, 1041, 1061, 1093, 1139], "permittivity_that_each_adds": [0.0, 0.61, 0.03, 0.01, 0.04, 0.02, 0.0, 0.1, 0.04, 0.11, 0.08, 0.05, 0.01, 0.01, 0.05, 0.0, 0.0, 0.08, 0.1, 0.0, 0.08, 0.06, 0.09, 0.15, 0.0, 0.05, 0.03, 0.2, 0.02, 0.03, 0.05, 0.01, 0.52, 0.34, 0.02, 0.07, 0.01, 0.01, 0.04, 0.02, 0.0, 0.02, 0.0, 0.01, 0.0, 0.02, 0.03, 0.04, 0.0, 0.19, 0.14, 0.07, 0.03, 0.02, 0.0, 0.05, 0.01], "other_optical_frequencies_cm-1": [85, 121, 126, 142, 161, 163, 182, 196, 214, 223, 238, 249, 249, 262, 284, 291, 302, 303, 304, 318, 323, 339, 348, 349, 352, 361, 367, 376, 385, 410, 414, 438, 439, 475, 494, 501, 518, 523, 532, 536, 585, 655, 673, 745, 752, 767, 902, 926, 941, 960, 962, 1023, 1027, 1041, 1053, 1087, 1114], "highest_polar_longitudinal_frequency_cm-1": 1177}, "measured": ["Measured: refractive index 1.581 (fluor-tremolite, monoclinic, at 589 nm, least principal value).", "Measured: refractive index 1.593 (fluor-tremolite, monoclinic, at 589 nm, middle principal value)."], "structure": {"cell": {"a": 9.82, "b": 17.998, "c": 5.268, "beta": 104.65}, "sites": [["Ca", "4g", 0, 0.2779, 0], ["Mg", "2c", 0, 0, 0.5], ["Mg", "4g", 0, 0.0883, 0], ["Mg", "4h", 0, 0.1762, 0.5], ["Si", "8j", 0.2111, 0.3289, 0.6957], ["Si", "8j", 0.218, 0.4163, 0.2029], ["O", "4i", 0.3405, 0, 0.7926], ["O", "8j", 0.1124, 0.0848, 0.718], ["O", "8j", 0.1185, 0.1698, 0.2244], ["O", "8j", 0.1354, 0.2512, 0.7081], ["O", "8j", 0.1527, 0.3647, 0.3989], ["O", "8j", 0.1551, 0.3807, 0.9117], ["F", "4i", 0.1017, 0, 0.2121]], "relaxed_in": "r²SCAN", "starting_structure": "a measured one from the Crystallography Open Database"}, "ground_state": {"method": "r²SCAN", "program": "dft", "energy_above_hull_meV_per_atom": 0, "magnetic_order": "none"}, "notes_on_the_results": {"notes": ["Of the 3.75 that the ions add to the mean permittivity, 0.61 comes from the vibration at 136 cm⁻¹ (kinetic energy 77% Ca and 15% O), 0.52 from that at 460 cm⁻¹ (66% O, 19% Si and 15% Mg) and 0.34 from that at 466 cm⁻¹ (65% O, 23% Si and 13% Mg). The polar vibrations' mean frequency, weighted by what each adds and taken over inverse squares, is 256 cm⁻¹.", "The lowest optical vibration's kinetic energy is 42% O, 28% Si and 27% Ca, and the highest one's 74% O and 26% Si.", "The structure's symmetry forbids piezoelectricity."]}, "run_times": {"this_property": ["r²SCAN DFPT Γ-point phonons, permittivity and Born charges with their ground state (39 atoms, 24 k-points, further k-points of its own for the field's response): 2.3 min on 16 vCPUs (AMD EPYC)."]}}